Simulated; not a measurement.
{"formula": "Mg2TiSn", "space_group": "P4/mmm", "property": "magnetic moments under pressure", "method": {"name": "r²SCAN, from cells of slightly less and more volume with the shape and atoms relaxed, at 0 K", "program": "dft", "known_error": "In our tests of r²SCAN on three strongly magnetic metals, the net moment's fall with pressure was within 12% of the measured one in two of them, but three times too small in YFe₂, and in 29 crystals whose d ln m/d ln V was 1 or more, another meta-GGA found no magnetic order in half, and typically differed by a factor of two in the rest."}, "notes": ["The values leave out spin–orbit coupling.", "The remaining notes are on the crystal's structure and ground state.", "r²SCAN can give a metal moments that are too large, or that the real one lacks, and can choose the wrong order."], "caution": "The crystal's structure or ground state is in some doubt; see the notes after the results.", "values": {"log_moment_slope_with_log_volume": 0.85, "hydrostatic_bulk_modulus_GPa": 67.0}, "structure": {"cell": {"a": 4.256, "c": 4.436}, "sites": [["Mg", "2e", 0, 0.5, 0.5], ["Ti", "1a", 0, 0, 0], ["Sn", "1c", 0.5, 0.5, 0]], "relaxed_in": "r²SCAN", "starting_structure": "a calculated one from the Alexandria database"}, "ground_state": {"method": "r²SCAN", "program": "dft", "energy_above_hull_meV_per_atom": 41, "magnetic_order": "antiferromagnetic"}, "notes_on_the_results": {"notes": ["With 2% less and more volume (steps of 0.02 in ln V), and the shape and atoms relaxed, in the same magnetic order, the pressure changes by +1.40 and −1.28 GPa, which is a bulk modulus of 67.0 GPa. Each 1% of volume changes a by 0.32% and c by 0.36%.", "The integral of the spin density's size, which is 0.53 μB per atom, changes by −1.71% when squeezed and by +1.69% when stretched, so d ln m/d ln V is 0.85.", "The remaining notes are on the crystal's structure and ground state.", "In its magnetic order, a distortion strains the crystal by up to 0.6%, which is averaged out in the structure that is given."]}, "run_times": {"this_property": ["r²SCAN relaxation in a fixed cell, 6 runs (8 atoms, 512 k-points, spin-polarised, 1 step): 7 to 16 s each on 16 vCPUs, summing to 76 s."]}}